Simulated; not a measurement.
{"material": "amorphous SiO₂/largely crystalline HfO₂ with an oxide layer of 50% Sm and 50% Te", "family": "dipole layers between amorphous silica and largely crystalline hafnia", "design": {"dopant": "Sm", "codopant": "Te", "share": 50}, "added_cations_1e14_per_cm2": {"Sm": 3.63, "Te": 3.63}, "method": "Learned potentials made this structure. NEP89 quenched the two films, and PET-MAD relaxed them, and then, with every mass set to 25 u, melted the middle of the stack at 5000 K, held it at 3200 K for 4.5 ps, cooled it to 1400 K in 9 ps and then to 100 K, and relaxed it. r²SCAN in our DFT code at 500 eV (PAW, Γ point, dipole correction) then relaxed it for up to 12 steps, towards 0.12 eV/Å. Atoms tagged 0 stayed where the potentials put them, and those tagged 2 moved as one body. The undoped stacks' and crystalline oxides' values were calculated beforehand in our DFT code, with the same PAW files. A threshold shift is the vacuum step of a blank, which is the same stack with a layer of HfO₂, less this stack's. The learned potential is poor for open 4f shells, so it melted Y in place of Sm, and only the DFT relaxation tells the two apart. There Sm is trivalent, with its 4f electrons held in the core, so their levels are left out of the gap.", "check_against_measurements": "This method missed its check: for six elements, differences between mean shifts were 0.32 V off, where 0.25 was allowed and predicting no change gives 0.44. That supports a large change's direction, and not its size. The other quantities are unchecked. No measured shift was compared for Sm. No measured shift was compared for Te.", "limits": "There is no silicon channel, gate metal or fixed charge, and the layer was put at the interface by hand. The potentials have no explicit long-range electrostatics. PET-MAD's energies favour large dipoles more than r²SCAN's do, so it probably exaggerates differences between layers. The slab's free faces can set its gap. The melt's height is fixed by an assumed volume for each oxide, which the added thickness mostly repeats.", "note": "This is one small glass. Its step scatters from glass to glass by 0.6 to 1.2 V, depending on the layer, so only the mean of many is a prediction. A state's shares are as our DFT code divides it among the atoms, and another division would give other shares.", "caution": "Some of these results are doubtful; see the notes after them.", "zero_of_the_shifts": "The blank only adds HfO₂ to HfO₂, which should shift nothing, yet its vacuum step lies 0.26 ± 0.05 V from that of the stack with no layer, for an unknown cause. So the zero of these shifts is unsure by about that much, and those from the blank were mostly more negative than the measured ones.", "threshold_shift_of_all_cells_V": {"mean": -0.492, "standard_error": 0.078, "cells": 128, "mean_from_the_stack_with_no_layer": -0.228}, "r2SCAN": {"vacuum_step_hafnia_less_silica_eV": -0.348, "slab_gap_eV": 3.284, "highest_filled_state_shares": {"O": 0.95, "Si": 0.0, "Hf": 0.04, "Sm": 0.0, "Te": 0.0}, "lowest_empty_state_shares": {"O": 0.45, "Si": 0.0, "Hf": 0.04, "Sm": 0.04, "Te": 0.47}, "threshold_shift_V": -0.386, "largest_force_left_eV_per_angstrom": 1.168, "dopants": {"Sm": {"effective_coordination_number": 5.69, "oxygen_bond_angstrom": 2.321, "share_of_its_oxygens_on_Si": 0.32, "share_of_its_oxygens_on_Hf": 0.64}, "Te": {"effective_coordination_number": 3.23, "oxygen_bond_angstrom": 1.922, "share_of_its_oxygens_on_Si": 0.0, "share_of_its_oxygens_on_Hf": 0.77}}, "Si_O_Si_bridges": 44, "oxygens_on_one_Si": 8, "O_O_bonds": 0}, "structure_from_the_learned_potentials": {"cell_angstrom": [10.5, 10.5, 30.0], "elements": "O O Si O O O O O O O Si O O O Si Si O O Si Si O O Si Si O O Si O Si Si O Si Si Si Si Si O Si Si O Si O Si O O O O O Si O O O O O O Si O O O O O O O Si O O Si O O O O O O Hf Hf Hf O O O Hf O O O O O Hf O O O Hf Hf Hf O O O Hf O O O O O Hf O O O O O O O Hf O O O O Hf O Hf O O Hf Hf O O O Hf O O O O O Hf O Hf Hf Hf Hf O Hf O O O Hf O Hf O O O O O O Sm Te O Te Sm O Te Te O O O O O O Sm Sm", "tags": "1010001011010010111101101000001110001111111110101111000010000010000101112211222121112211111212222121121221212212111112122111222222211112111222211111111111111111111111", "positions_angstrom": [[8.373, 8.807, 10.167], [10.096, 2.97, 6.264], [1.061, 9.672, 11.425], [10.276, 7.886, 8.387], [8.275, 9.634, 7.743], [0.673, 5.413, 7.505], [8.145, 4.718, 10.583], [6.567, 9.819, 5.598], [1.099, 6.28, 9.923], [0.537, 10.262, 16.727], [7.968, 6.648, 6.613], [10.271, 8.769, 11.917], [10.433, 0.871, 7.808], [6.603, 4.826, 8.605], [6.24, 7.295, 12.229], [10.237, 1.318, 6.253], [6.043, 6.411, 13.562], [0.16, 4.234, 14.152], [7.937, 1.574, 11.988], [2.133, 5.562, 10.927], [8.426, 7.992, 5.757], [3.819, 2.147, 11.345], [5.118, 2.846, 12.071], [3.906, 7.888, 8.163], [3.449, 6.459, 11.171], [9.047, 0.356, 5.629], [1.273, 0.52, 8.639], [5.052, 3.951, 6.783], [8.095, 9.594, 6.131], [8.754, 8.41, 8.695], [5.616, 4.05, 11.079], [3.714, 8.065, 11.145], [3.164, 2.655, 9.946], [2.573, 0.771, 6.099], [4.541, 2.48, 7.234], [5.128, 10.182, 6.264], [2.409, 8.816, 11.688], [10.342, 5.021, 12.722], [8.686, 9.028, 11.72], [7.638, 8.095, 12.518], [6.61, 5.033, 10.237], [4.989, 8.342, 12.103], [0.379, 5.035, 15.69], [2.612, 4.158, 10.27], [1.329, 5.594, 12.344], [2.347, 10.496, 7.535], [6.339, 1.768, 12.103], [4.578, 6.407, 8.014], [9.205, 3.568, 10.254], [10.29, 3.819, 11.517], [6.319, 6.522, 10.797], [8.559, 2.112, 10.569], [7.896, 7.128, 8.182], [5.435, 1.147, 6.946], [3.135, 2.264, 6.438], [9.962, 4.317, 7.226], [8.688, 2.332, 13.203], [4.354, 2.448, 8.84], [2.32, 7.533, 7.924], [6.473, 6.124, 6.255], [8.878, 5.3, 6.502], [1.109, 0.936, 5.418], [4.071, 8.518, 9.636], [0.96, 6.769, 8.399], [9.624, 3.639, 8.673], [4.681, 8.892, 7.149], [5.628, 5.337, 7.406], [1.877, 1.824, 9.421], [3.78, 10.468, 5.34], [1.108, 0.52, 12.252], [4.655, 3.278, 13.568], [0.942, 9.954, 9.81], [5.846, 5.615, 22.65], [7.101, 2.113, 24.231], [9.278, 3.943, 18.791], [3.579, 0.646, 19.009], [8.569, 5.617, 22.836], [5.847, 2.114, 22.649], [5.809, 0.364, 24.606], [3.543, 3.921, 19.536], [5.807, 7.37, 24.605], [2.099, 7.504, 20.641], [1.957, 0.265, 20.184], [10.297, 5.614, 18.966], [0.554, 3.866, 24.597], [9.685, 7.365, 23.124], [10.108, 1.69, 15.312], [10.073, 7.371, 21.068], [4.903, 2.236, 18.967], [8.268, 2.284, 15.28], [6.507, 4.393, 17.039], [7.103, 9.112, 24.231], [4.597, 0.459, 20.955], [3.321, 2.116, 22.845], [5.85, 9.11, 22.648], [9.684, 3.865, 23.123], [0.555, 0.365, 24.598], [7.054, 0.2, 20.44], [8.571, 9.114, 22.837], [7.518, 4.193, 15.16], [4.458, 9.284, 18.971], [4.433, 7.368, 23.135], [7.77, 2.73, 19.844], [8.251, 7.363, 24.654], [2.996, 3.865, 24.657], [4.806, 7.23, 20.751], [5.808, 3.868, 24.606], [2.319, 2.405, 18.899], [8.248, 3.865, 24.65], [1.846, 9.114, 24.231], [10.028, 3.809, 20.82], [0.554, 7.365, 24.598], [3.38, 1.047, 16.945], [6.274, 6.106, 16.143], [3.459, 7.338, 18.89], [4.856, 3.762, 21.039], [0.895, 2.128, 20.539], [0.597, 5.609, 22.641], [7.016, 7.764, 19.606], [1.847, 5.613, 24.23], [7.103, 5.615, 24.231], [2.082, 3.874, 20.923], [2.505, 5.556, 19.029], [7.503, 10.043, 17.552], [9.684, 0.366, 23.125], [3.319, 9.118, 22.845], [2.995, 0.366, 24.66], [3.32, 5.617, 22.844], [0.594, 2.113, 22.643], [8.25, 0.364, 24.653], [4.435, 0.366, 23.136], [10.01, 0.413, 20.987], [6.106, 2.085, 20.603], [0.722, 9.008, 20.547], [5.79, 9.17, 20.502], [4.436, 3.868, 23.134], [1.883, 5.579, 15.596], [7.865, 6.251, 14.723], [2.321, 2.387, 14.913], [0.596, 9.11, 22.643], [8.567, 2.114, 22.837], [1.848, 2.115, 24.229], [2.993, 7.365, 24.658], [0.933, 5.736, 20.542], [9.643, 6.086, 15.71], [9.873, 9.171, 18.929], [5.112, 5.403, 18.775], [1.797, 8.564, 18.448], [7.969, 8.287, 15.351], [9.036, 5.866, 13.006], [8.658, 0.611, 19.103], [6.467, 6.007, 20.092], [7.628, 5.179, 18.529], [6.693, 9.506, 15.992], [0.531, 2.114, 13.421], [3.811, 7.247, 16.974], [0.248, 8.562, 17.342], [4.136, 2.09, 15.306], [7.898, 2.804, 17.232], [8.322, 0.03, 12.129], [7.116, 0.647, 15.078], [0.102, 3.914, 16.854], [10.283, 2.078, 18.786], [4.567, 3.742, 16.289], [1.14, 1.886, 16.923], [4.027, 5.948, 15.411]]}, "structure_after_r2SCAN": {"cell_angstrom": [10.5, 10.5, 30.0], "elements": "O O Si O O O O O O O Si O O O Si Si O O Si Si O O Si Si O O Si O Si Si O Si Si Si Si Si O Si Si O Si O Si O O O O O Si O O O O O O Si O O O O O O O Si O O Si O O O O O O Hf Hf Hf O O O Hf O O O O O Hf O O O Hf Hf Hf O O O Hf O O O O O Hf O O O O O O O Hf O O O O Hf O Hf O O Hf Hf O O O Hf O O O O O Hf O Hf Hf Hf Hf O Hf O O O Hf O Hf O O O O O O Sm Te O Te Sm O Te Te O O O O O O Sm Sm", "tags": "1010001011010010111101101000001110001111111110101111000010000010000101112211222121112211111212222121121221212212111112122111222222211112111222211111111111111111111111", "positions_angstrom": [[8.383, 8.848, 10.155], [10.096, 2.97, 6.264], [1.111, 9.584, 11.342], [10.276, 7.886, 8.387], [8.275, 9.634, 7.743], [0.673, 5.413, 7.505], [8.159, 4.574, 10.616], [6.567, 9.819, 5.598], [1.137, 6.299, 9.933], [0.631, 10.197, 16.932], [7.968, 6.648, 6.613], [10.342, 8.662, 11.828], [10.433, 0.871, 7.808], [6.603, 4.826, 8.605], [6.384, 7.207, 12.255], [10.237, 1.318, 6.253], [6.314, 6.27, 13.559], [0.316, 3.912, 13.969], [8.061, 1.521, 12.001], [2.203, 5.538, 10.869], [8.426, 7.992, 5.757], [3.804, 2.233, 11.429], [5.276, 2.855, 12.04], [3.906, 7.888, 8.163], [3.519, 6.422, 11.13], [9.047, 0.356, 5.629], [1.273, 0.52, 8.639], [5.052, 3.951, 6.783], [8.095, 9.594, 6.131], [8.754, 8.41, 8.695], [5.604, 4.019, 10.966], [3.808, 8.024, 11.157], [3.192, 2.65, 9.936], [2.573, 0.771, 6.099], [4.541, 2.48, 7.234], [5.128, 10.182, 6.264], [2.497, 8.792, 11.69], [10.461, 4.791, 12.6], [8.762, 9.006, 11.705], [7.761, 8.035, 12.509], [6.668, 4.994, 10.222], [5.087, 8.218, 12.14], [0.805, 4.692, 15.462], [2.663, 4.163, 10.149], [1.48, 5.374, 12.315], [2.347, 10.496, 7.535], [6.42, 1.706, 11.993], [4.578, 6.407, 8.014], [9.231, 3.448, 10.229], [10.436, 3.732, 11.32], [6.428, 6.48, 10.796], [8.641, 1.98, 10.53], [7.896, 7.128, 8.182], [5.435, 1.147, 6.946], [3.135, 2.264, 6.438], [9.962, 4.317, 7.226], [8.794, 2.359, 13.139], [4.354, 2.448, 8.84], [2.32, 7.533, 7.924], [6.473, 6.124, 6.255], [8.878, 5.3, 6.502], [1.109, 0.936, 5.418], [4.13, 8.497, 9.641], [0.96, 6.769, 8.399], [9.624, 3.639, 8.673], [4.681, 8.892, 7.149], [5.628, 5.337, 7.406], [1.9, 1.792, 9.465], [3.78, 10.468, 5.34], [1.056, 0.489, 12.054], [5.02, 3.35, 13.542], [1.007, 9.857, 9.724], [6.799, 5.255, 22.396], [8.054, 1.753, 23.977], [10.044, 3.62, 18.639], [4.467, 0.266, 18.818], [9.522, 5.257, 22.582], [6.8, 1.754, 22.395], [6.762, 0.004, 24.352], [4.42, 3.566, 19.285], [6.76, 7.01, 24.351], [2.933, 7.205, 20.226], [2.858, -0.075, 19.984], [11.192, 5.224, 18.657], [1.507, 3.506, 24.344], [10.638, 7.005, 22.87], [11.136, 1.46, 14.806], [10.985, 6.983, 20.824], [5.798, 1.877, 18.719], [9.335, 2.254, 15.126], [7.246, 3.988, 16.972], [8.056, 8.752, 23.977], [5.494, 0.098, 20.681], [4.274, 1.756, 22.591], [6.802, 8.75, 22.394], [10.636, 3.505, 22.869], [1.508, 0.005, 24.344], [7.962, -0.14, 20.242], [9.524, 8.754, 22.583], [8.265, 4.025, 15.187], [5.278, 8.868, 18.743], [5.386, 7.008, 22.882], [8.641, 2.44, 19.699], [9.203, 7.004, 24.4], [3.948, 3.506, 24.404], [5.709, 6.898, 20.614], [6.76, 3.508, 24.352], [3.219, 2.016, 18.646], [9.201, 3.505, 24.396], [2.799, 8.754, 23.977], [10.92, 3.516, 20.623], [1.506, 7.005, 24.344], [4.279, 0.604, 16.688], [6.804, 5.736, 16.063], [4.232, 7.017, 18.563], [5.757, 3.419, 20.778], [1.798, 1.775, 20.294], [1.55, 5.249, 22.388], [7.887, 7.376, 19.404], [2.8, 5.253, 23.976], [8.055, 5.255, 23.977], [2.98, 3.503, 20.666], [3.356, 5.183, 18.777], [7.845, 9.707, 17.561], [10.637, 0.006, 22.871], [4.272, 8.758, 22.591], [3.948, 0.006, 24.406], [4.272, 5.257, 22.59], [1.547, 1.753, 22.389], [9.203, 0.004, 24.399], [5.388, 0.006, 22.882], [10.929, 0.048, 20.693], [6.991, 1.719, 20.364], [1.518, 8.67, 20.277], [6.712, 8.826, 20.211], [5.388, 3.508, 22.88], [2.378, 4.92, 15.339], [8.331, 6.072, 14.747], [3.244, 1.896, 14.738], [1.549, 8.751, 22.389], [9.52, 1.754, 22.583], [2.801, 1.755, 23.976], [3.946, 7.006, 24.404], [1.801, 5.364, 20.261], [10.241, 5.902, 15.536], [10.535, 8.56, 18.739], [5.911, 5.145, 18.621], [2.54, 8.477, 18.094], [8.58, 8.066, 15.341], [9.254, 5.754, 12.898], [9.508, 0.273, 18.714], [7.266, 5.678, 19.958], [8.434, 4.849, 18.303], [7.408, 9.452, 15.796], [1.741, 2.226, 13.081], [4.291, 6.897, 16.649], [0.943, 8.317, 17.117], [5.03, 1.748, 15.248], [8.582, 2.359, 17.097], [8.386, -0.032, 12.198], [8.299, 0.446, 15.107], [0.372, 3.454, 16.472], [11.152, 1.86, 18.582], [5.247, 3.344, 16.313], [1.914, 1.561, 16.663], [4.65, 5.468, 15.117]]}, "notes_on_the_results": {"known_limit": "Where our DFT code holds a lanthanide's 4f shell in the core, it uses pslibrary's PAW files with an added f projector. That projector was set by agreement with VASP, so a repeat in VASP isn't wholly independent. "}, "run_times": ["melt and quench of 2 cells with the learned potential PET-MAD, 64 runs (166 atoms): 2,149 to 7,914 s each on 4 vCPUs (AMD EPYC, Intel Xeon).", "r²SCAN relaxation in our DFT code, 128 runs (166 atoms): 129 to 959 s each on 16 vCPUs (AMD EPYC, Intel Xeon).", "HSE06 single point in our DFT code, 4 runs (166 atoms): 522 to 1,186 s each on 16 vCPUs (AMD EPYC, Intel Xeon)."]}